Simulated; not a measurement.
{"formula": "GdB6", "space_group": "Pm-3m", "property": "relaxed structure and ground state", "method": {"name": "rVV10", "program": "VASP 6.6.1", "in_general": "The crystal is relaxed with density functional theory in VASP, a plane-wave PAW code, using rVV10, a nonlocal van der Waals functional, with spin. DFT starts from a learned potential's guess (PET-MAD or PET-OMat) where that lies near the starting structure, and from the starting structure too where the guess goes far. A few collinear magnetic orders are tried wherever a moment survives, and the relaxation keeps the starting symmetry unless such an order lowers it. All this is at 0 K, for perfectly ordered crystals, without zero-point energy, spin–orbit coupling or a Hubbard U. VASP gives the energies, forces and stresses, and our own optimiser moves the atoms and the cell, with the stress corrected for the finite cutoff."}, "caution": "Some of these results are doubtful; see the notes after them.", "values": {"volume_Å3_per_atom": 9.96, "density_g_per_cm3": 5.29, "formation_energy_eV_per_atom": -0.463, "band_gap_eV": 0.0, "magnetic_order": "antiferromagnetic", "net_spin_moment_μB_per_formula_unit": 0.0, "largest_atomic_spin_moment_μB": 6.76}, "structure": {"cell": {"a": 4.116}, "sites": [["Gd", "1a", 0, 0, 0], ["B", "6f", 0.1992, 0.5, 0.5]], "relaxed_in": "rVV10", "starting_structure": "a measured one from the Crystallography Open Database", "before_relaxation": {"space_group": "Pm-3m", "cell": {"a": 4.112}, "sites": [["Gd", "1a", 0, 0, 0], ["B", "6f", 0.207, 0.5, 0.5]]}}, "measured": ["Measured at an unlisted temperature: a = 4.112 Å (Comptes Rendus Hebdomadaires des Seances de l'Academie des Sciences 234, 2621, 1952; COD 1009053). The relaxed volume is 0.3% larger. In the measured cell, the relaxed fractional coordinates put every atom within 0.04 Å of its measured place."], "notes_on_the_results": {"notes": ["Relaxed GdB₆: space group Pm-3m, 7 atoms in the primitive cell, 9.96 Å³ per atom, 5.29 g/cm³", "Neighbours: Gd has 24 B at 3.02 Å. B has 5 B (1 at 1.64 and 4 at 1.75 Å) and 4 Gd at 3.02 Å.", "Formation energy: −0.463 eV per atom, from hcp Gd (space group P6_3/mmc, antiferromagnetic in rVV10, unlike the real metal) and α-rhombohedral B (space group R-3m).", "Magnetism: undecided, since the lowest states are too close to rank with confidence. One has a net moment of 6.7 μB per formula unit, and the results here are for another, which is antiferromagnetic, with no net moment. Spins are opposed in 2/3 of the Gd–Gd pairs at 4.12 Å and in 2/3 at 5.82 Å. The spins form alternating (110) layers, 2.9 Å apart. The moments within atomic spheres, whose radii are about 0.4 of each atom's shortest bond and so grow with it, are Gd ±6.76 μB.", "This is the lowest state found from four collinear starts. On the structure relaxed from parallel spins, rougher runs with fewer k-points give the states these energies in meV per Gd, by the share of Gd–Gd pairs that are opposed: this order (2/3 at 4.12 Å), −4.6; parallel, 0; all at 4.12 Å, +4.1; 1/3 at 4.12 Å, +11.2. With the full k-points, and relaxed only where that promised a gain, this state lies 6.7 meV per Gd below parallel spins. This order promised next to none, so its structure is the one to which the parallel start relaxed.", "Band gap (rVV10): none, so it is a metal. Its electrons could fill whole bands, but these overlap the next by at least 1.74 eV. The density of states at the Fermi level, averaged over about 0.1 eV, is 0.27 per eV per atom."]}, "run_times": {"this_calculation": ["VASP, rVV10 single point, 9 runs (spin-polarised): from 31 s (7 atoms, 432 k-points, light settings) to 2.9 min (14 atoms, 432 k-points) on 16 vCPUs, summing to 11 min.", "The learned potential PET-OMat, finite-difference Hessian to precondition DFT's relaxation (7 atoms): 9 s on 4 vCPUs (AMD EPYC).", "VASP, rVV10 relaxation (7 atoms, 7×7×7 k-mesh, spin-polarised, 3 steps): 71 s on 16 vCPUs (Intel Xeon).", "VASP, rVV10 single point with band energies (14 atoms, 432 k-points, bands at 108 k-points, spin-polarised): 4.6 min on 16 vCPUs (AMD EPYC).", "Together these used 4.4 vCPU-hours."]}}